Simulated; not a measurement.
{"title": "Cl* + H* → HCl(g), at neighbouring atoms of two dimers in one row (Si–Cl and Si–H) on Si(001)-2×1, with one Sn atom as the first atom's partner in its dimer", "sort": "recombinative desorption", "process": "epitaxy on Si from the vapour, or its doping, pretreatment or contamination", "equation": "Cl* + H* → HCl(g)", "surface": "Si(001)-2×1, with one Sn atom as the first atom's partner in its dimer: rows of dimers, eight to a cell. It is clean but for the reacting site. The site is neighbouring atoms of two dimers in one row (Si and Si), of which the first bears Cl and the second H. In the equation, * marks a group on the surface.", "series": [{"series": "recombinative desorption, as a guest atom changes (reaction: Cl* + H* → HCl(g); crystal: Si; face: (001)-2×1; cover of the other sites: none; at neighbouring atoms of two dimers in one row (Si–Cl and Si–H))", "what_changes": "a guest atom", "here": "with one Sn atom as the first atom's partner in its dimer"}, {"series": "recombinative desorption, as the reaction changes (crystal: Si; face: (001)-2×1; cover of the other sites: none; site: neighbouring atoms of two dimers in one row; a guest atom: with one Sn atom as the first atom's partner in its dimer)", "what_changes": "the reaction", "here": "Cl* + H* → HCl(g), at neighbouring atoms of two dimers in one row (Si–Cl and Si–H)"}, {"series": "recombinative desorption, as the crystal changes (reaction: Cl* + H* → HCl(g); face: (001)-2×1; cover of the other sites: none; site: neighbouring atoms of two dimers in one row; a guest atom: with one Sn atom as the first atom's partner in its dimer)", "what_changes": "the crystal", "here": "Si, at neighbouring atoms of two dimers in one row (Si–Cl and Si–H)"}, {"series": "recombinative desorption, as the cover of the other sites changes (reaction: Cl* + H* → HCl(g); crystal: Si; face: (001)-2×1; a guest atom: with one Sn atom as the first atom's partner in its dimer; at neighbouring atoms of two dimers in one row (Si–Cl and Si–H))", "what_changes": "the cover of the other sites", "here": "none"}], "method": {"slab": "The slab has 7 atomic layers, and was built at the bulk's r²SCAN+rVV10 lattice constants. Its lowest two layers are held, as is the underside's ending of H. The top's reconstruction and cover were chosen, and weren't tested against others. For this record DFT relaxed all but the 64 held atoms of the slab's 146 (SnSi₁₁₁H₃₃Cl), in a periodic cell of 15.37 by 15.37 Å at 90° (2.36 nm²) that is 22.5 Å high.", "dft": "Plane-wave PAW DFT in our DFT code, with a cutoff of 510 eV (around which the plane waves fade out), the single k-point (0.25, 0.25), Gaussian smearing of 0.02 eV and a dipole correction. Each gas is one molecule in a box, at the same cutoff. Structures were converged on r²SCAN+rVV10's own forces, to 0.03 eV/Å unless a doubt says otherwise, by our optimiser, in which a learned potential only chooses the next point. Each energy is then a single point with a search for lower electronic states, magnetic ones included. The values in HSE06-D3(BJ), rev-vdW-DF2 and RPBE are such single points on r²SCAN+rVV10's structures, and not those methods' own minima or saddles. RPBE has no dispersion term, so can put a state that dispersion binds, as it does a large adsorbed molecule, far too high. The values on a finer k-mesh are single points on the same structures. VASP 6.6.1 repeated r²SCAN+rVV10's single points, with its own PAW datasets and a cutoff of 600 eV.", "search": "Paths were searched with the potential PET-MAD (PET-MAD-S 1.6, learned from r²SCAN without spin), with D3(BJ) added. From 1 choice of reacting atoms it relaxed 80 poses with the bonds half made, tried to climb from 2 of them to saddles, and drove the bonds from 10 other starts, and found 10 paths, repeats included. One of the lowest paths was then tried in DFT. A lower path, or another reaction altogether, may exist.", "zero_point_terms": "They are harmonic, from the vibrations of 9 atoms at and around the reacting bonds, with all the others held. Each is for r²SCAN+rVV10's own states, and needn't suit a method whose value is between others."}, "known_errors": ["This sort of step missed our check against measurements. Against 6 measured barriers to the desorption of H₂ from Si, Ge and diamond, and of HCl and HBr from Ge, with zero-point terms added and the lowest of our mechanisms for each, r²SCAN+rVV10 was off by 0.33 eV on average (15% of their mean size), and too high in 4. On the same structures the error was 0.34 eV (15%) in HSE06-D3(BJ), 0.43 eV (19%) in rev-vdW-DF2, 0.49 eV (21%) in RPBE. Of 8 differences over 0.3 eV between those cases, r²SCAN+rVV10 had the right sign in 8, and was off by 0.63 eV (39%) on average. Most of the references rest on desorption peaks with an assumed prefactor, and are uncertain by about 15%. The largest misses, on diamond, are each for one mechanism. ", "In 94 random steps of this kind, a second search with two to four times the tries found a path more than 0.1 eV lower, or one with no barrier, in 6, where barriers averaged 1.0 eV. Six slower ones hadn't ended, and neither search can find a mechanism that wasn't among its routes.", "On our structures, mostly of non-metals, VASP's single points repeated 133 of r²SCAN+rVV10's barriers to 0.008 eV on average (1% of their mean size), and 159 reaction energies to 0.012 eV (1%). A finer k-mesh moved such values by under 0.01 eV on average (under 1%), and by 0.17 eV at most.", "Energies are electronic ones, extrapolated to no smearing, with no zero-point, thermal or entropy terms and no spin–orbit coupling. They hold for this slab and coverage, and the slab's size wasn't varied for this case."], "reacting_bonds": {"site_and_mechanism": "the two groups join and leave", "bonds_to_form": ["Cl146–H145"], "bonds_to_break": ["Si15–H145"], "bonds_free_to_break_or_stay": ["Si11–Cl146"]}, "outcome": "No saddle was found. The atoms were dragged into the product's bonding, and fell out of it when they were let go. So as far as it was followed, the step needs only the rise to the products apart. The rest of the way to the gas wasn't calculated.", "values": [{"quantity": "rise with no saddle", "definition": "The energy of the products apart less that of the surface before the step. r²SCAN+rVV10 found no saddle on the way. The other methods didn't test for one.", "eV": {"r²SCAN+rVV10": 2.73, "HSE06-D3(BJ)": 2.63, "rev-vdW-DF2": 2.49, "RPBE": 2.12, "r²SCAN+rVV10 on a finer k-mesh": 2.74, "r²SCAN+rVV10 in VASP": 2.74}, "agreement": "The slab's 3 methods with dispersion span 0.24 eV, or 9% of r²SCAN+rVV10's value.", "zero_point_term_to_add_eV": {"r²SCAN+rVV10": -0.08}}, {"quantity": "reaction energy", "definition": "The energy of the products apart less that of the surface before the step. It's negative where the step releases energy. The surface after is the lowest of 3 relaxed forms.", "eV": {"r²SCAN+rVV10": 2.73, "HSE06-D3(BJ)": 2.63, "rev-vdW-DF2": 2.49, "RPBE": 2.12, "r²SCAN+rVV10 on a finer k-mesh": 2.74, "r²SCAN+rVV10 in VASP": 2.74}, "agreement": "The slab's 3 methods with dispersion agree on the sign, and span 0.24 eV, or 9% of r²SCAN+rVV10's value. RPBE, without dispersion, has the same sign as r²SCAN+rVV10.", "zero_point_term_to_add_eV": {"r²SCAN+rVV10": -0.08}}], "notes": ["HSE06-D3(BJ)'s values are less sure, since the program warned of the surface before the step and the surface after the step (dispersion reference change)."], "states": {"about": "All of these are r²SCAN+rVV10's, unless a key names another method. An atom's number is its place in the cell, and a bonded neighbour is any atom within about 1.3 times the sum of the covalent radii, which at a saddle can be a mere contact. Energies count from the surface before the step, with any arriving gas far away. Stiff vibrations are the harmonic ones above 1300 cm⁻¹, of the atoms around the reacting bonds alone. Bader's charges are left out where their basins were doubtful, and on a slab with covalent bonds between like atoms, where their signs can mislead. Löwdin's are on another scale, and are too positive by the electrons that their orbitals miss, as their mean shows. A slab's gap and edges are those of the whole thin slab at its k-points, surface states and underside included, so they aren't the material's own. Those points omit Γ, so they can overstate even the slab's gap, and serve only to compare states. Where a molecule has no bound empty level, its LUMO is a state of its box. The dipole is the whole cell's, and is positive where its positive end is on top.", "in_order": [{"state": "the surface before the step", "is": "a minimum", "energy_eV": 0.0, "lengths_Å": {"Cl146–H145": 3.97, "Si15–H145": 1.49, "Si11–Cl146": 2.1}, "stiff_vibrations_per_cm": [2178], "bonded_neighbours_Å": {"Si11": "Cl146 2.10, Si27 2.35, Si23 2.35, Sn12 2.73", "Si15": "H145 1.49, Si31 2.35, Si27 2.36, Si16 2.38", "H145": "Si15 1.49", "Cl146": "Si11 2.10"}, "loewdin_charges_e": {"Si11": 0.31, "Si15": 0.18, "H145": -0.03, "Cl146": -0.25, "mean of all atoms": 0.04}, "gap_eV": {"r²SCAN+rVV10": 0.62, "HSE06-D3(BJ)": 0.98}, "band_edges_from_the_vacuum_eV": {"r²SCAN+rVV10": {"highest_filled": -5.36, "lowest_empty": -4.74}, "HSE06-D3(BJ)": {"highest_filled": -5.52, "lowest_empty": -4.54}}, "dipole_e_Å": -0.34}, {"state": "the path's start", "is": "a minimum", "energy_eV": 0.0, "lengths_Å": {"Cl146–H145": 3.97, "Si15–H145": 1.49, "Si11–Cl146": 2.1}}, {"state": "the path's end", "is": "no minimum, but the point to which the atoms were dragged", "energy_eV": 2.56, "lengths_Å": {"Cl146–H145": 1.28, "Si15–H145": 3.56, "Si11–Cl146": 4.01}}, {"state": "the surface after the step", "is": "a minimum", "bonded_neighbours_Å": {"Si11": "Si23 2.32, Si27 2.32, Sn12 2.68", "Si15": "Si16 2.34, Si31 2.38, Si27 2.39"}, "loewdin_charges_e": {"Si11": 0.2, "Si15": -0.13, "mean of all atoms": 0.04}, "gap_eV": {"r²SCAN+rVV10": 0.61, "HSE06-D3(BJ)": 0.98}, "band_edges_from_the_vacuum_eV": {"r²SCAN+rVV10": {"highest_filled": -5.31, "lowest_empty": -4.7}, "HSE06-D3(BJ)": {"highest_filled": -5.47, "lowest_empty": -4.48}}, "dipole_e_Å": -0.27}, {"state": "the leaving gas", "is": "a molecule of HCl", "lengths_Å": {"Cl146–H145": 1.28}, "stiff_vibrations_per_cm": [2975], "bonded_neighbours_Å": {"H145": "Cl146 1.28", "Cl146": "H145 1.28"}, "loewdin_charges_e": {"H145": 0.28, "Cl146": -0.19, "mean of all atoms": 0.05}, "homo_lumo_gap_eV": {"r²SCAN+rVV10": 7.77, "HSE06-D3(BJ)": 8.29}}]}, "structures": {"about": "Positions in Å of the reacting groups and the atoms that hold them, with the vacuum along +z. The slab is periodic in its plane, so two bonded atoms may be printed a cell apart. The minima and saddles are r²SCAN+rVV10's.", "the path's start": "Si11 8.27 7.67 15.05; Sn12 10.93 7.71 15.68; Si15 8.39 11.52 14.94; Si16 10.73 11.58 14.48; Si23 7.79 5.73 13.81; Si27 7.76 9.57 13.77; Si31 7.75 13.44 13.75; H145 8.08 11.55 16.40; Cl146 7.09 7.72 16.77", "the surface after the step": "Si11 8.55 7.69 14.63; Sn12 11.01 7.69 15.69; Si15 8.33 11.53 15.24; Si16 10.55 11.56 14.50; Si23 7.76 5.67 13.80; Si27 7.76 9.70 13.80; Si31 7.79 13.35 13.80"}, "run_times": ["relaxations with the learned potential PET-MAD and D3(BJ) (146 atoms): 97 s on 8 vCPUs (AMD EPYC).", "r²SCAN+rVV10 relaxation in our DFT code, with the learned potential PET-MAD choosing the steps, 9 runs (144 to 148 atoms): 83 to 280 s each on 16 vCPUs (AMD EPYC, Intel Xeon).", "r²SCAN+rVV10 single point in our DFT code, with a search for lower electronic states, 10 runs (144 to 146 atoms): 167 to 353 s each on 16 vCPUs (AMD EPYC, Intel Xeon).", "search for the step's paths with the learned potential PET-MAD and D3(BJ) (146 atoms): 919 s on 16 vCPUs (Intel Xeon).", "r²SCAN+rVV10 search for saddles and their ends in our DFT code, with the learned potential PET-MAD choosing the steps (146 atoms): 2,843 s on 16 vCPUs (AMD EPYC).", "r²SCAN+rVV10 relaxation of a molecule in our DFT code, with the learned potential PET-MAD choosing the steps (2 atoms): 27 s on 8 vCPUs (AMD EPYC).", "r²SCAN+rVV10 single point of a molecule in our DFT code, with a search for lower electronic states, 2 runs (2 atoms): 21 to 25 s each on 8 vCPUs (AMD EPYC, Intel Xeon).", "rev-vdW-DF2 single point of a molecule in our DFT code, with a search for lower electronic states (2 atoms): 17 s on 8 vCPUs (Intel Xeon).", "RPBE single point of a molecule in our DFT code, with a search for lower electronic states (2 atoms): 10 s on 8 vCPUs (Intel Xeon).", "HSE06-D3(BJ) single point of a molecule in our DFT code, with a search for lower electronic states (2 atoms): 13 s on 8 vCPUs (Intel Xeon).", "rev-vdW-DF2 single point in our DFT code, with a search for lower electronic states, 2 runs (144 to 146 atoms): 94 to 111 s each on 16 vCPUs (AMD EPYC).", "RPBE single point in our DFT code, with a search for lower electronic states, 2 runs (144 to 146 atoms): 60 to 63 s each on 16 vCPUs (AMD EPYC).", "HSE06-D3(BJ) single point in our DFT code, with a search for lower electronic states, 2 runs (144 to 146 atoms): 18 to 21 s each on one H200.", "r²SCAN+rVV10 single point in our DFT code, with a search for lower electronic states, 2 runs (144 to 146 atoms): 278 to 332 s each on 32 vCPUs (AMD EPYC, Intel Xeon).", "r²SCAN+rVV10 force constants by finite differences in our DFT code, 2 runs (144 to 146 atoms): 519 to 985 s each on 16 vCPUs (AMD EPYC).", "r²SCAN+rVV10 force constants by finite differences in our DFT code (2 atoms): 33 s on 8 vCPUs (Intel Xeon)."]}